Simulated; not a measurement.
{"formula": "Cu2PdO4", "space_group": "C2/m", "property": "magnetic ordering temperature, exchange couplings and magnons", "method": {"name": "r²SCAN+U (U = 3 eV on Cu) fit to collinear orders' energies, with a classical Monte Carlo", "program": "The DFT code and UppASD 6.0.2", "known_error": "Our tests had too few crystals with such spins to give its error."}, "notes": ["The couplings are from the energies of collinear orders, with the relaxed crystal held. 30 runs were made, in cells of up to 28 atoms. The k-meshes have 60 to 243 points.", "The magnons are from linear spin-wave theory without anisotropy.", "Without a U, this fit gave KCuF₃ five times its measured temperature, so with spins on Cu its temperatures may be far too high.", "The Curie–Weiss temperature is much rougher than an ordering temperature, and can have the wrong sign where couplings compete.", "A coupling's neighbours are the number of such pairs that an atom of its first site has, on average.", "With the same couplings, quantum spins S would have mean-field and Curie–Weiss temperatures (S + 1)/S times as large as these classical ones.", "With a U the couplings and magnons may still be too strong. Classical spins order too low, which can hide that in the temperature.", "The remaining notes are on the crystal's structure and ground state.", "In our tests on ten oxides and oxychlorides of divalent Cu, the gap in r²SCAN with a U missed measured ones by 0.4 eV on average, and was from 1.0 too narrow to 0.4 too wide.", "r²SCAN+U can choose the wrong magnetic order, or give one to a crystal that really has none.", "Where Cu is beyond divalent, the gap and the moments can be false: r²SCAN with a U gave both to LaCuO₃, whose films are paramagnetic metals (Wang et al., arXiv:2504.07369, 2025)."], "caution": "Some of these results are doubtful; see the notes after them.", "values": {"neel_temperature_K": 45, "mean_field_temperature_K": 69, "curie_weiss_temperature_K": -8.0, "model_keeps_the_order": true, "magnon_bandwidth_meV": 49, "fastest_magnon_speed_km_per_s": 12, "slowest_magnon_speed_km_per_s": 4.7, "mean_spins_with_what_they_induce_μB": {"Cu": 1.0}, "chief_couplings": [{"pair": "Cu–Cu", "distance_Å": 2.85, "neighbours": 2, "spins": "parallel", "J_meV": 3.63}, {"pair": "Cu–Cu", "distance_Å": 3.35, "neighbours": 2, "spins": "parallel", "J_meV": 0.33}, {"pair": "Cu–Cu", "distance_Å": 3.81, "neighbours": 1, "spins": "opposed", "J_meV": -4.44}, {"pair": "Cu–Cu", "distance_Å": 4.97, "neighbours": 2, "spins": "opposed", "J_meV": -0.42}, {"pair": "Cu–Cu", "distance_Å": 5.86, "neighbours": 1, "spins": "opposed", "J_meV": -0.6}, {"pair": "Cu–Cu", "distance_Å": 6.13, "neighbours": 1, "spins": "opposed", "J_meV": 0.86}, {"pair": "Cu–Cu", "distance_Å": 6.31, "neighbours": 1, "spins": "opposed", "J_meV": -4.97}]}, "structure": {"cell": {"a": 10.438, "b": 3.191, "c": 4.913, "beta": 112.81}, "sites": [["Cu", "4i", 0.302, 0, 0.3249], ["Pd", "2a", 0, 0, 0], ["O", "4i", 0.1392, 0, 0.4164], ["O", "4i", 0.3933, 0, 0.065]], "relaxed_in": "r²SCAN+U (U = 3 eV on Cu)", "starting_structure": "a calculated one from the Alexandria database"}, "ground_state": {"method": "r²SCAN+U", "program": "dft", "energy_above_hull_meV_per_atom": 104, "magnetic_order": "antiferromagnetic"}, "notes_on_the_results": {"notes": ["They are fitted to E = −Σ J e·e over pairs of unit vectors, so a positive J favours parallel spins. There are 16 couplings, out to 6.7 Å, which take in those of longer bonds. Of the couplings, 9 are too small to tell from none, and taken as none. The fit misses the energies by 0.43 meV per spin, where those energies span 18 meV per spin. So large a misfit could hide weak couplings that matter, so the results are rough.", "All of one atom's couplings add up to: Cu +17.9 meV. In such a sum each counts as positive where it favours this order. In the model, parallel spins lie 10.0 meV per spin above this order, with the structure held.", "In the model this order is stable against every small turn, so no spiral, canting or other order lies lower."]}, "run_times": {"this_property": ["r²SCAN+U single point, 11 runs (spin-polarised): from 14 s (7 atoms, 243 k-points) to 30 s (14 atoms, 135 k-points) on 4 vCPUs (AMD EPYC), summing to 4.6 min.", "r²SCAN+U single point, 19 runs (spin-polarised): from 12 s (14 atoms, 120 k-points) to 42 s (28 atoms, 80 k-points) on 16 vCPUs (AMD EPYC), summing to 7.5 min.", "UppASD, classical Heisenberg Monte Carlo temperature scan with the model's ground state and spin waves (4 spins and 20 couplings per cell, supercells of some thousands of spins): 21 s on 16 vCPUs (AMD EPYC).", "Together these used 2.4 vCPU-hours."]}}